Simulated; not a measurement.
{"formula": "Sc2TiO5", "space_group": "Cmcm", "property": "band gap under pressure", "method": {"name": "r²SCAN, from cells of slightly less and more volume with the shape and atoms relaxed, at 0 K", "program": "dft", "known_error": "In our tests of r²SCAN on nine mostly stiff crystals without moments, the gap's dE/d ln V was on average 1.0 eV from the measured one and its dE/dP 7 meV per GPa, though a soft crystal's error per GPa can be many times that."}, "notes": ["The remaining notes are on the crystal's structure and ground state.", "In a wide-gap oxide of Ti, V, Nb, Ta, Mo or W, the gap in r²SCAN is typically 0 to 15% below the measured edge of absorption, by our tests."], "caution": "The crystal's structure or ground state is in some doubt; see the notes after the results.", "values": {"gap_slope_with_pressure_meV_per_GPa": 9.6, "gap_slope_with_log_volume_eV": -1.69, "least_direct_gap_slope_with_log_volume_eV": -1.81, "hydrostatic_bulk_modulus_GPa": 176}, "structure": {"cell": {"a": 3.872, "b": 10.256, "c": 10.063}, "sites": [["Sc", "8f", 0, 0.142, 0.0649], ["Ti", "4c", 0, 0.8222, 0.25], ["O", "4c", 0, 0.2634, 0.25], ["O", "8f", 0, 0.0488, 0.6205], ["O", "8f", 0, 0.2993, 0.5838]], "relaxed_in": "r²SCAN", "starting_structure": "a calculated one from the Open Quantum Materials Database"}, "ground_state": {"method": "r²SCAN", "program": "dft", "energy_above_hull_meV_per_atom": 7, "band_gap_eV": 3.62, "magnetic_order": "none"}, "notes_on_the_results": {"notes": ["With 2% less and more volume (steps of 0.02 in ln V), and the shape and atoms relaxed, the pressure changes by +3.67 and −3.36 GPa, which is a bulk modulus of 176 GPa. Each 1% of volume changes a by 0.29%, b by 0.34% and c by 0.37%.", "The r²SCAN gap changes by +35 meV when squeezed and by −33 meV when stretched, so dE/d ln V is −1.69 eV and dE/dP is 9.6 meV per GPa.", "The least direct gap changes by +37 meV when squeezed and by −36 meV when stretched, so its dE/d ln V is −1.81 eV and its dE/dP is 10.3 meV per GPa.", "The remaining notes are on the crystal's structure and ground state.", "The crystal lies 7 meV per atom above another structure of this formula, one from the Materials Project in space group Cmc2_1."]}, "run_times": {"this_property": ["r²SCAN relaxation in a fixed cell, 6 runs (16 atoms, 192 k-points): from 9 s (3 steps) to 21 s (6 steps) on 16 vCPUs (AMD EPYC), summing to 90 s.", "r²SCAN single point with band energies, 3 runs (16 atoms, 48 k-points): from 11 s (bands at 31 k-points) to 13 s (bands at 34 k-points) on 4 vCPUs (AMD EPYC), summing to 36 s.", "Together these used 26 vCPU-minutes."]}}